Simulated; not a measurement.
{"formula": "BiFeO3", "space_group": "R3c", "property": "magnetic order and moments", "units": {"net spin moment": "μB per formula unit", "spin moment of Fe": "μB"}, "notes": ["An atom's calculated moment is the spin within a sphere whose radius is about 0.4 of its shortest bond. That isn't what is measured: in an ionic crystal it leaves out part of the ion's spin, a tenth in one test. So no difference from a measured moment is worked out.", "The measured volume is a single paper's, mostly at room temperature, and other papers' can differ from it by 1 or 2%.", "A ground state's magnetic order is among collinear orders.", "A ground state's net spin moment is of the spins alone.", "A ground state's spin moment of Fe is of the spin within an atomic sphere.", "A hybrid's magnetic order is among a few collinear orders from r²SCAN's search.", "The starting structure is a measured one from the Crystallography Open Database, with 10 atoms in the primitive cell.", "The ground states with a U are in r²SCAN+U (U = 2.5 eV on Fe) and PBE+U (U = 3.5 eV on Fe).", "Each ground state has the lowest of a few collinear magnetic orders, which needn't be the real crystal's.", "A method without structure_from relaxed the crystal itself. Its time sums all of its runs on this crystal, with any search of magnetic orders. A method with structure_from starts from that ground state, whose runs its time leaves out, and so does one with relaxed_again_from, which then relaxes the crystal by its own method. Runs on elements and free atoms, which many crystals share, are mostly left out too. Machines differ, so like runs' times can differ severalfold. K-points are counted before symmetry."], "calculated": {"the local density approximation": [{"method": "LDA", "program": "our DFT code", "qualified_as": {"magnetic order": "its energy against the other sort of order wasn't established", "net spin moment": "in its own antiferromagnetic order"}, "values": {"magnetic order": "antiferromagnetic", "net spin moment": 0.0, "spin moment of Fe": 3.18}, "vCPU_hours": 2.6, "longest_run": "Our DFT code, LDA single point (10 atoms, 5×5×5 k-mesh, spin-polarised, light settings): 7.0 min on 4 vCPUs (Intel Xeon)"}], "GGAs": [{"method": "AM05", "program": "VASP 6.6.1", "qualified_as": {"magnetic order": "its energy against the other sort of order wasn't established", "net spin moment": "in its own antiferromagnetic order"}, "values": {"magnetic order": "antiferromagnetic", "net spin moment": 0.0, "spin moment of Fe": 3.4}}, {"method": "BLYP", "program": "our DFT code", "qualified_as": {"net spin moment": "in its own antiferromagnetic order"}, "values": {"magnetic order": "antiferromagnetic", "net spin moment": 0.0, "spin moment of Fe": 3.47}, "vCPU_hours": 2.1, "longest_run": "Our DFT code, BLYP relaxation (10 atoms, 300 k-points, spin-polarised, 13 steps): 2.6 min on 16 vCPUs (Intel Xeon)", "notes_on_the_results": {"notes": ["Its relaxed structure has space group Cc."]}}, {"method": "PBE", "program": "our DFT code", "qualified_as": {"net spin moment": "in its own antiferromagnetic order"}, "values": {"magnetic order": "antiferromagnetic", "net spin moment": 0.0, "spin moment of Fe": 3.48}, "vCPU_hours": 1.4, "longest_run": "Our DFT code, PBE single point with band energies (10 atoms, 300 k-points, bands at 260 k-points, spin-polarised): 72 s on 16 vCPUs (Intel Xeon)"}, {"method": "PBEsol", "program": "our DFT code", "qualified_as": {"magnetic order": "its energy against the other sort of order wasn't established", "net spin moment": "in its own antiferromagnetic order"}, "values": {"magnetic order": "antiferromagnetic", "net spin moment": 0.0, "spin moment of Fe": 3.39}, "vCPU_hours": 0.96, "longest_run": "Our DFT code, PBEsol single point with band energies (10 atoms, 7×7×7 k-mesh, bands at 175 k-points, spin-polarised): 33 s on 16 vCPUs (AMD EPYC)"}, {"method": "revPBE", "program": "our DFT code", "qualified_as": {"net spin moment": "in its own antiferromagnetic order"}, "values": {"magnetic order": "antiferromagnetic", "net spin moment": 0.0, "spin moment of Fe": 3.53}, "vCPU_hours": 0.51, "longest_run": "Our DFT code, revPBE single point with band energies (10 atoms, 7×7×7 k-mesh, bands at 91 k-points, spin-polarised): 49 s on 16 vCPUs (AMD EPYC)"}, {"method": "RPBE", "program": "our DFT code", "qualified_as": {"net spin moment": "in its own antiferromagnetic order"}, "values": {"magnetic order": "antiferromagnetic", "net spin moment": 0.0, "spin moment of Fe": 3.55}, "vCPU_hours": 0.37, "longest_run": "Our DFT code, RPBE single point with band energies (10 atoms, 7×7×7 k-mesh, bands at 48 k-points, spin-polarised): 22 s on 4 vCPUs (Intel Xeon)"}], "GGAs with dispersion forces": [{"method": "BEEF-vdW", "program": "VASP 6.6.1", "qualified_as": {"net spin moment": "in its own antiferromagnetic order"}, "values": {"magnetic order": "antiferromagnetic", "net spin moment": 0.0, "spin moment of Fe": 3.57}}, {"method": "optB86b-vdW", "program": "VASP 6.6.1", "qualified_as": {"magnetic order": "its energy against the other sort of order wasn't established", "net spin moment": "in its own antiferromagnetic order"}, "values": {"magnetic order": "antiferromagnetic", "net spin moment": 0.0, "spin moment of Fe": 3.45}}, {"method": "optB88-vdW", "program": "VASP 6.6.1", "qualified_as": {"magnetic order": "its energy against the other sort of order wasn't established", "net spin moment": "in its own antiferromagnetic order"}, "values": {"magnetic order": "antiferromagnetic", "net spin moment": 0.0, "spin moment of Fe": 3.45}}, {"method": "PBE+D3", "program": "our DFT code", "qualified_as": {"magnetic order": "its energy against the other sort of order wasn't established", "net spin moment": "in its own antiferromagnetic order"}, "values": {"magnetic order": "antiferromagnetic", "net spin moment": 0.0, "spin moment of Fe": 3.46}, "vCPU_hours": 0.96, "longest_run": "Our DFT code, PBE+D3 relaxation (10 atoms, 7×7×7 k-mesh, spin-polarised, 22 steps): 32 s on 16 vCPUs (Intel Xeon)"}, {"method": "rev-vdW-DF2", "program": "VASP 6.6.1", "qualified_as": {"magnetic order": "its energy against the other sort of order wasn't established", "net spin moment": "in its own antiferromagnetic order"}, "values": {"magnetic order": "antiferromagnetic", "net spin moment": 0.0, "spin moment of Fe": 3.44}}, {"method": "revPBE+D3", "program": "our DFT code", "qualified_as": {"net spin moment": "in its own antiferromagnetic order"}, "values": {"magnetic order": "antiferromagnetic", "net spin moment": 0.0, "spin moment of Fe": 3.49}, "vCPU_hours": 0.47, "longest_run": "Our DFT code, revPBE+D3 single point (10 atoms, 9×9×9 k-mesh, spin-polarised): 28 s on 4 vCPUs (Intel Xeon)"}, {"method": "rVV10", "program": "VASP 6.6.1", "qualified_as": {"magnetic order": "its energy against the other sort of order wasn't established", "net spin moment": "in its own antiferromagnetic order"}, "values": {"magnetic order": "antiferromagnetic", "net spin moment": 0.0, "spin moment of Fe": 3.44}}, {"method": "vdW-DF-cx", "program": "VASP 6.6.1", "qualified_as": {"magnetic order": "its energy against the other sort of order wasn't established", "net spin moment": "in its own antiferromagnetic order"}, "values": {"magnetic order": "antiferromagnetic", "net spin moment": 0.0, "spin moment of Fe": 3.44}}, {"method": "vdW-DF2", "program": "VASP 6.6.1", "qualified_as": {"net spin moment": "in its own antiferromagnetic order"}, "values": {"magnetic order": "antiferromagnetic", "net spin moment": 0.0, "spin moment of Fe": 3.48}}, {"method": "vdW-DF3-opt2", "program": "VASP 6.6.1", "qualified_as": {"magnetic order": "its energy against the other sort of order wasn't established", "net spin moment": "in its own antiferromagnetic order"}, "values": {"magnetic order": "antiferromagnetic", "net spin moment": 0.0, "spin moment of Fe": 3.42}}], "meta-GGAs": [{"method": "LAK", "program": "VASP 6.6.1", "qualified_as": {"net spin moment": "in its own antiferromagnetic order"}, "values": {"magnetic order": "antiferromagnetic", "net spin moment": 0.0, "spin moment of Fe": 3.85}}, {"method": "revTPSS", "program": "VASP 6.6.1", "qualified_as": {"net spin moment": "in its own antiferromagnetic order"}, "values": {"magnetic order": "antiferromagnetic", "net spin moment": 0.0, "spin moment of Fe": 3.57}}, {"method": "r²SCAN", "program": "our DFT code", "qualified_as": {"net spin moment": "in its own antiferromagnetic order"}, "values": {"magnetic order": "antiferromagnetic", "net spin moment": 0.0, "spin moment of Fe": 3.75}, "vCPU_hours": 0.77, "longest_run": "Our DFT code, r²SCAN single point (20 atoms, 64 k-points, spin-polarised, light settings): 32 s on 16 vCPUs (AMD EPYC)"}, {"method": "r²SCAN", "program": "VASP 6.6.1", "qualified_as": {"net spin moment": "in its own antiferromagnetic order"}, "values": {"magnetic order": "antiferromagnetic", "net spin moment": 0.0, "spin moment of Fe": 3.75}}, {"method": "r²SCAN+D3", "program": "our DFT code", "qualified_as": {"net spin moment": "in its own antiferromagnetic order"}, "values": {"magnetic order": "antiferromagnetic", "net spin moment": 0.0, "spin moment of Fe": 3.74}, "vCPU_hours": 0.54, "longest_run": "Our DFT code, r²SCAN+D3 single point (10 atoms, 400 k-points, spin-polarised): 25 s on 4 vCPUs (Intel Xeon)"}, {"method": "r²SCAN+D4", "program": "our DFT code", "qualified_as": {"net spin moment": "in its own antiferromagnetic order"}, "values": {"magnetic order": "antiferromagnetic", "net spin moment": 0.0, "spin moment of Fe": 3.74}, "vCPU_hours": 0.73, "longest_run": "Our DFT code, r²SCAN+D4 single point with band energies (10 atoms, 7×7×7 k-mesh, bands at 19 k-points, spin-polarised): 28 s on 16 vCPUs (Intel Xeon)"}, {"method": "r²SCAN+rVV10", "program": "our DFT code", "qualified_as": {"net spin moment": "in its own antiferromagnetic order"}, "values": {"magnetic order": "antiferromagnetic", "net spin moment": 0.0, "spin moment of Fe": 3.74}, "vCPU_hours": 0.53, "longest_run": "Our DFT code, r²SCAN+rVV10 single point (10 atoms, 7×7×7 k-mesh, spin-polarised): 20 s on 4 vCPUs (Intel Xeon)"}], "functionals with a Hubbard U": [{"method": "PBE+U", "program": "our DFT code", "qualified_as": {"net spin moment": "in its own antiferromagnetic order"}, "values": {"magnetic order": "antiferromagnetic", "net spin moment": 0.0, "spin moment of Fe": 3.79}, "vCPU_hours": 0.42, "longest_run": "Our DFT code, PBE+U single point with band energies (10 atoms, 7×7×7 k-mesh, bands at 19 k-points, spin-polarised): 27 s on 4 vCPUs (Intel Xeon)"}, {"method": "r²SCAN+U", "program": "our DFT code", "qualified_as": {"net spin moment": "in its own antiferromagnetic order"}, "values": {"magnetic order": "antiferromagnetic", "net spin moment": 0.0, "spin moment of Fe": 3.9}, "vCPU_hours": 0.49, "longest_run": "Our DFT code, r²SCAN+U single point (10 atoms, 7×7×7 k-mesh, spin-polarised): 27 s on 4 vCPUs (Intel Xeon)"}], "hybrid functionals": [{"method": "B3LYP", "program": "our DFT code", "qualified_as": {"net spin moment": "in its own antiferromagnetic order"}, "values": {"magnetic order": "antiferromagnetic", "net spin moment": 0.0, "spin moment of Fe": 3.85}, "vCPU_hours": 2.3, "longest_run": "Our DFT code, B3LYP single point with band energies (10 atoms, 4×4×4 k-mesh, bands at 3 k-points, spin-polarised): 78 s on 16 vCPUs (Intel Xeon)"}, {"method": "HSE06", "program": "our DFT code", "qualified_as": {"net spin moment": "in its own antiferromagnetic order"}, "values": {"magnetic order": "antiferromagnetic", "net spin moment": 0.0, "spin moment of Fe": 3.93}, "vCPU_hours": 2.7, "longest_run": "Our DFT code, HSE06 single point (10 atoms, 50 k-points, spin-polarised): 1.7 min on 16 vCPUs (Intel Xeon)"}, {"method": "HSE06+D3", "program": "our DFT code", "qualified_as": {"net spin moment": "in its own antiferromagnetic order"}, "values": {"magnetic order": "antiferromagnetic", "net spin moment": 0.0, "spin moment of Fe": 3.92}, "vCPU_hours": 2.2, "longest_run": "Our DFT code, HSE06+D3 relaxation (10 atoms, 50 k-points, spin-polarised, 6 steps): 1.9 min on 16 vCPUs (Intel Xeon)"}, {"method": "HSEsol", "program": "our DFT code", "qualified_as": {"net spin moment": "in its own antiferromagnetic order"}, "values": {"magnetic order": "antiferromagnetic", "net spin moment": 0.0, "spin moment of Fe": 3.9}, "vCPU_hours": 8.2, "longest_run": "Our DFT code, HSEsol relaxation (10 atoms, 50 k-points, spin-polarised, 9 steps): 17 min on 16 vCPUs (Intel Xeon)"}, {"method": "PBE0", "program": "our DFT code", "qualified_as": {"net spin moment": "in its own antiferromagnetic order"}, "values": {"magnetic order": "antiferromagnetic", "net spin moment": 0.0, "spin moment of Fe": 3.93}, "vCPU_hours": 2.5, "longest_run": "Our DFT code, PBE0 single point with band energies (10 atoms, 4×4×4 k-mesh, bands at 1 k-point, spin-polarised): 73 s on 16 vCPUs (Intel Xeon)"}, {"method": "r²SCAN0", "program": "our DFT code", "qualified_as": {"net spin moment": "in its own antiferromagnetic order"}, "values": {"magnetic order": "antiferromagnetic", "net spin moment": 0.0, "spin moment of Fe": 4.01}, "vCPU_hours": 2.5, "longest_run": "Our DFT code, r²SCAN0 relaxation (10 atoms, 50 k-points, spin-polarised, 7 steps): 63 s on 16 vCPUs (AMD EPYC)"}, {"method": "r²SCANh", "program": "our DFT code", "qualified_as": {"net spin moment": "in its own antiferromagnetic order"}, "values": {"magnetic order": "antiferromagnetic", "net spin moment": 0.0, "spin moment of Fe": 3.88}, "vCPU_hours": 2.3, "longest_run": "Our DFT code, r²SCANh relaxation (10 atoms, 50 k-points, spin-polarised, 6 steps): 78 s on 16 vCPUs (AMD EPYC)"}]}, "without_a_value": [{"methods": ["SCAN in VASP"], "why": "Our set-up doesn't run it."}, {"methods": ["OFR2 in VASP"], "why": "Our set-up doesn't run it."}]}